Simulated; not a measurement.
{"formula": "C12H13B2N", "space_group": "P-1", "property": "relaxed structure and formation energy", "method": {"name": "r²SCAN+rVV10", "program": "dft", "known_error": "On molecular and organic crystals with hydrogen in our tests, none with a Hubbard U, it put 14 formation energies 0.1 eV per atom below their measured enthalpies, and made volumes 5% too small, on average. Its competing phases and elements may have used any of our builds. Put on one zero, their energies agreed within 0.13 meV per atom in nine of ten, but about one magnetic run in fifty ended in another state."}, "notes": ["The hull is built from a list of measured and predicted phases of these elements, in the same method. Most of those were relaxed by a learned potential and then loosely by DFT, which in a few left the potential's cell as it was.", "The formation energy leaves out zero-point energy, which matters with so much hydrogen.", "The cohesive energy is relative to free atoms, and not to free molecules.", "An organic compound can lie far above the hull and still keep, since its bonds change only over high barriers.", "The groups are judged by their atoms' distances, and leave out bonds to metals.", "A label such as C1 counts that element's sites, in the structure's order.", "The formation energy is relative to graphite, H₂ molecules, α-rhombohedral B and N₂ molecules.", "Our list of phases has no other structure of this formula, so none was compared.", "In a crystal of molecules, the gap in r²SCAN+rVV10 was typically 35 to 45% narrower than by G₀W₀ in our tests."], "structure": {"cell": {"a": 6.802, "b": 8.803, "c": 9.078, "alpha": 69.05, "beta": 90.05, "gamma": 82.34}, "sites": [["C", "2i", 0.1778, 0.3779, 0.1577], ["C", "2i", 0.1912, 0.29, 0.3188], ["C", "2i", 0.1975, 0.296, 0.0502], ["C", "2i", 0.2253, 0.1187, 0.3699], ["C", "2i", 0.2304, 0.126, 0.1007], ["C", "2i", 0.2449, 0.0357, 0.2622], ["C", "2i", 0.2449, 1.0058, 0.6755], ["C", "2i", 0.2491, 0.9962, 0.5259], ["C", "2i", 0.2806, 0.8595, 0.3474], ["C", "2i", 0.2776, 0.8625, 0.8066], ["C", "2i", 0.3133, 0.7111, 0.787], ["C", "2i", 0.3141, 0.7046, 0.638], ["H", "2i", 0.0822, 0.7882, 0.1725], ["H", "2i", 0.0988, 0.6336, 0.4067], ["H", "2i", 0.1512, 0.511, 0.1146], ["H", "2i", 0.176, 0.3526, 0.4024], ["H", "2i", 0.1863, 0.3665, 0.9244], ["H", "2i", 0.217, 0.1252, 0.6862], ["H", "2i", 0.2453, 0.0651, 0.0159], ["H", "2i", 0.2764, 0.866, 0.9246], ["H", "2i", 0.3287, 0.6345, 0.2737], ["H", "2i", 0.3405, 0.5917, 0.6147], ["H", "2i", 0.3419, 0.5974, 0.8877], ["H", "2i", 0.4454, 0.3536, 0.5956], ["H", "2i", 0.4916, 0.2009, 0.8298], ["B", "2i", 0.1716, 0.7301, 0.2987], ["B", "2i", 0.4431, 0.7371, 0.2969], ["N", "2i", 0.2825, 0.845, 0.5111]], "relaxed_in": "r²SCAN+rVV10", "before_relaxation": {"source": "a measured one from the Crystallography Open Database", "space_group": "P-1", "cell": {"a": 6.995, "b": 8.942, "c": 9.23, "alpha": 69.12, "beta": 89.65, "gamma": 83.06}, "sites": [["C", "2i", 0.1737, 0.3668, 0.1656], ["C", "2i", 0.1896, 0.2797, 0.3227], ["C", "2i", 0.192, 0.2873, 0.0591], ["C", "2i", 0.2252, 0.1111, 0.3725], ["C", "2i", 0.2262, 0.1217, 0.1077], ["C", "2i", 0.2427, 0.0318, 0.2655], ["C", "2i", 0.2488, 0.9979, 0.6737], ["C", "2i", 0.2512, 0.99, 0.5257], ["C", "2i", 0.2801, 0.8577, 0.3462], ["C", "2i", 0.2821, 0.858, 0.801], ["C", "2i", 0.3173, 0.7097, 0.7806], ["C", "2i", 0.3176, 0.7026, 0.6345], ["H", "2i", 0.086, 0.784, 0.184], ["H", "2i", 0.107, 0.637, 0.402], ["H", "2i", 0.1501, 0.4812, 0.1293], ["H", "2i", 0.1769, 0.3327, 0.3956], ["H", "2i", 0.1807, 0.349, 0.9511], ["H", "2i", 0.2243, 0.0992, 0.6865], ["H", "2i", 0.2382, 0.0695, 0.0341], ["H", "2i", 0.2812, 0.862, 0.9024], ["H", "2i", 0.321, 0.65, 0.267], ["H", "2i", 0.3409, 0.6016, 0.6211], ["H", "2i", 0.3413, 0.6129, 0.8686], ["H", "2i", 0.459, 0.342, 0.609], ["H", "2i", 0.5, 0.193, 0.826], ["B", "2i", 0.1709, 0.7301, 0.2978], ["B", "2i", 0.4396, 0.7434, 0.2905], ["N", "2i", 0.2842, 0.8421, 0.5089]]}}, "values": {"formation_energy_eV_per_atom": -0.01, "energy_above_hull_meV_per_atom": 246, "cohesive_energy_eV_per_atom": 5.02, "band_gap_eV": 2.74, "gap_is_direct": false, "least_direct_gap_eV": 2.8, "density_g_per_cm3": 1.27, "volume_Å3_per_atom": 8.97, "magnetic_order": "none", "covalent_groups_of_non_metals_per_formula_unit": {"C12H13B2N": 1}, "dimensions_of_bonding": 0, "is_polar": false, "nearest_neighbours_Å": {"C–H": 1.08, "H–B": 1.2, "C–N": 1.35, "C–C": 1.37}, "neighbours": {"C1, C2, C3, C5, C7, C10 and C11": "1 H at 1.08 Å and 2 C at 1.37 to 1.40 Å (C–C–C 118 to 122°)", "C4 and C6": "3 C at 1.39 to 1.45 Å", "C8": "1 N at 1.37 Å and 2 C at 1.39 and 1.43 Å", "C9": "1 N at 1.45 Å, 1 C at 1.45 Å and 2 B at 1.62 Å", "C12": "1 H at 1.08 Å, 1 N at 1.35 Å and 1 C at 1.37 Å (N–C–C 120°)", "H1, H2, H12 and H13": "1 B at 1.20 Å", "H3, H4, H5, H6, H7, H8, H10 and H11": "1 C at 1.08 Å", "H9": "2 B at 1.34 Å (88° apart)", "B1 and B2": "3 H at 1.20 to 1.34 Å, 1 C at 1.62 Å and 1 B at 1.86 Å (C–B–B 55°)", "N": "3 C (1 at 1.35, 1 at 1.37 and 1 at 1.45 Å)"}, "lowest_mixture_of_other_formulas": [{"formula": "CH4", "space_group": "I-43m", "share_of_atoms": 0.58, "formation_energy_eV_per_atom": -0.258, "structure_is_from": "the Materials Project"}, {"formula": "C", "share_of_atoms": 0.304}, {"formula": "BN", "space_group": "P6_3/mmc", "share_of_atoms": 0.071, "formation_energy_eV_per_atom": -1.409, "structure_is_from": "the Materials Project"}, {"formula": "B4C", "space_group": "Cm", "share_of_atoms": 0.045, "formation_energy_eV_per_atom": -0.13, "structure_is_from": "the Materials Project"}], "energy_above_that_mixture_meV_per_atom": 246}, "measured": ["Measured at 180 K: a = 6.995 Å, b = 8.942 Å, c = 9.230 Å, α = 69.12°, β = 89.65° and γ = 83.06° (Dong et al., Chemical communications (Cambridge, England), 2021; COD 7128945). The relaxed volume is 6.1% smaller. In the measured cell, the relaxed fractional coordinates put every atom but H within 0.11 Å of its measured place, and every H within 0.26 Å. A measured place of H is often rough, above all where it was found with X-rays, which hardly see H and put it too near the atom that it is bonded to."], "notes_on_the_results": {"notes": ["DFT reaches this structure both by itself and after a learned potential has taken the relaxation's first steps. No distortion of lower symmetry was looked for, except any that an order of spins or orbitals brings, so the crystal may be unstable against one.", "Its volume ends 6% smaller than in the measured structure from which it began. The calculation leaves out thermal and zero-point expansion.", "The strongest bonds, judged by their lengths, form separate C₁₂H₁₃B₂N groups, and the shortest contact between those is H–H at 2.18 Å. Between atoms other than H it is C–B at 3.37 Å.", "No moments survive from a start with parallel spins.", "The band gap is indirect, from the zone-boundary point k = (0, 0, 0.5) to Γ. The least direct gap lies at the zone-boundary point k = (0, 0.5, 0). Here k is in the reciprocal axes of the conventional cell."]}, "run_times": {"relaxation_and_ground_state": ["The learned potential PET-MAD, first guess at the structure, which DFT may not use (56 atoms): 29 s on 4 vCPUs (Intel Xeon).", "r²SCAN+rVV10 single point, 2 runs (56 atoms, 24 k-points, spin-polarised): 11 to 24 s each on 16 vCPUs.", "r²SCAN+rVV10 relaxation, 5 runs (56 atoms): from 10 s (12 k-points, 9 steps) to 40 s (24 k-points, 13 steps) on 16 vCPUs, summing to 1.9 min.", "r²SCAN+rVV10 single point with band energies, 2 runs (56 atoms, 24 k-points): 11 s (bands at 36 k-points) and 20 s (bands at 106 k-points) on 16 vCPUs (AMD EPYC).", "Together these used 50 vCPU-minutes."]}}